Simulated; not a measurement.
{"material": "amorphous Ta₈₄Ge₁₆ oxide", "family": "optical oxide films and glasses", "design": {"base": "Ta", "second": "Ge", "second_percent": 16, "third": null, "third_percent": 0, "fourth": null, "fourth_percent": 0}, "nominal_atomic_percent": {"Ge": 4.68, "O": 70.76, "Ta": 24.56}, "method": "The learned potential PET-MAD-S 1.6 cooled 6 melts of about 98 atoms (starting temperature 4000 to 4300 K) at 88 to 94 K/ps, with its pressure corrected to DFT's, to 45% of their starting temperature, and then to 300 K in a few ps. r²SCAN+rVV10 then relaxed each glass's atoms and volume at 0 K. Springs kept the hot anions from pairing. So fast a quench leaves more disorder than a real glass has, and the composition may really crystallise or unmix. VASP then calculated the cells in r²SCAN+rVV10 at one k-point, without spin. A cell counts as relaxed if no force is over 0.15 eV/Å. A learned potential proposes how the ions follow a strain or a field, and directions in which it slides are pinned. That can leave one cell's modulus a fifth too high. The moduli are Voigt's averages, an upper bound. Neighbours are counted within 1.32 times the cation's usual distance to its three nearest anions, and their means are over the cations. The mean bond length averages each kind of bond's median. The formation energy is from the elements' crystals and molecules, whose runs had their own cutoff and k-meshes, with no correction. The electrons' responses are plain r²SCAN's. The spectrum is of independent electrons on a finer mesh, with the empty bands raised by HSE06's shift. Tauc's line is fitted where α is 30,000 to 200,000 per cm, and no gap is given where it ends well below the cells' lowest transitions. The index is at 633 nm, from ε∞ in a finite field, with that spectrum's dispersion.", "check_against_measurements": {"summary": "Against measurements on dense films and bulk glasses of oxides and oxynitrides, this method's mean error, and its root-mean-square error in a change, were: density 1% low and 5% (45 cases); Young's modulus 18% low and 21% (29 cases); index 1% high and 3% (34 cases); dielectric constant κ 3% low and 37% (76 cases); Tauc gap 13% low and 23% (31 cases, and 1 with no value). Over amorphous materials of all sorts, they were 1% high and 2% for 50 bond lengths, and 1% high and 13% for 53 coordination numbers. No formation energy or thermal conductivity was compared.", "properties": {"density": {"bar": "met", "least_change_taken_as_resolved": "12%"}, "Young's modulus": {"bar": "missed, with an error in a change of 21% (23% among films), against a bar of 11% and 64% for predicting no change", "least_change_taken_as_resolved": "26%"}, "refractive index": {"bar": "missed, with an error in a change of 4.1% among films, against a bar of 3.5% and 19% for predicting no change", "least_change_taken_as_resolved": "7%"}, "dielectric constant κ": {"bar": "missed, with an error in a change of 37% (45% among films), against a bar of 15% and 90% for predicting no change", "least_change_taken_as_resolved": "57%"}, "Tauc gap": {"bar": "missed, with an error in a change of 23%, against a bar of 9% and 39% for predicting no change", "least_change_taken_as_resolved": "26%"}, "mean bond length": {"bar": "missed, with an error in a change of 2.7% among films, against a bar of 2% and 22% for predicting no change", "least_change_taken_as_resolved": "4%"}, "mean coordination number": {"bar": "missed, with an error in a change of 13% (15% among films), against a bar of 10% and 69% for predicting no change", "least_change_taken_as_resolved": "17%"}}}, "density_g_per_cm3": {"mean": 6.943, "standard_error": 0.143, "cells": 6}, "youngs_modulus_gpa": {"mean": 80.748, "standard_error": 4.196, "cells": 6}, "refractive_index": {"mean": 2.027, "standard_error": 0.028, "cells": 4}, "static_dielectric_constant": {"mean": 16.364, "standard_error": 0.946, "cells": 4}, "tauc_gap_ev": {"mean": 4.687, "standard_error": 0.023, "cells": 4}, "mean_coordination": {"mean": 5.366, "standard_error": 0.074, "cells": 6}, "mean_bond_length_angstrom": {"mean": 1.928, "standard_error": 0.007, "cells": 6}, "formation_energy_ev_per_atom": {"mean": -2.831, "standard_error": 0.012, "cells": 6}, "reuss_lower_bound_on_youngs_modulus_gpa": 62.679, "neighbours": {"Ge": {"O": {"number": 4.179, "median_distance_angstrom": 1.756}}, "O": {"Ge": {"number": 0.281, "median_distance_angstrom": 1.756}, "Ta": {"number": 1.938, "median_distance_angstrom": 1.953}}, "Ta": {"O": {"number": 5.597, "median_distance_angstrom": 1.953}}}, "spectrum": {"note": "Near and below the gap it includes the defect states that so fast a quench leaves.", "photon_energy_ev": [3.7, 4.2, 4.7, 5.2, 5.7, 6.2, 6.7, 7.2, 7.7], "epsilon_2": [0.0, 0.0, 0.034, 0.628, 2.17, 4.116, 5.049, 5.035, 4.657]}, "notes_on_the_results": {"remarks": ["HSE06's highest filled and lowest empty levels at Γ, which may be a defect's, lie 4.64, 4.67, 4.44, 4.67 eV apart in the cells. It puts the six levels on each side of the gap 1.07 eV further apart, on average, than r²SCAN does.", "Tauc's line is fitted to the cells' mean r²SCAN spectrum of independent electrons, raised by that much, where α is 30,000 to 200,000 cm⁻¹. α first reaches 10,000 cm⁻¹ at 4.85 eV and 100,000 cm⁻¹ at 5.35 eV.", "The cells' own indices are 1.987, 2.037, 1.980, 2.102, and those cells' mean density is 6.858 g/cm³."]}, "run_times": ["melt and quench on the learned potential PET-MAD-S 1.6 (with VASP's single points, to correct its pressure), 6 runs (96 to 99 atoms): 6,689 to 11,452 s each on 4 vCPUs (AMD EPYC).", "r²SCAN+rVV10 relaxation in VASP, 6 runs (96 to 99 atoms): 842 to 6,859 s each on 16 vCPUs (AMD EPYC, Intel Xeon).", "r²SCAN response to a field in VASP, 4 runs (96 to 99 atoms): 2,569 to 4,632 s each on 16 vCPUs (AMD EPYC).", "r²SCAN+rVV10 force constants in VASP, 4 runs (96 to 99 atoms): 1,032 to 2,381 s each on 16 vCPUs (AMD EPYC, Intel Xeon).", "r²SCAN+rVV10 elastic constants in VASP, 6 runs (96 to 99 atoms): 1,459 to 3,441 s each on 16 vCPUs (AMD EPYC).", "HSE06 levels in VASP, 4 runs (96 to 99 atoms): 223 to 355 s each on 16 vCPUs (AMD EPYC, Intel Xeon).", "r²SCAN optical spectrum in VASP, 4 runs (96 to 99 atoms): 600 to 1,031 s each on 16 vCPUs (Intel Xeon).", "r²SCAN response to a field in VASP (again, by damped steps, as the Born charges had missed their sum rule), 2 runs (96 to 99 atoms): 2,275 to 2,543 s each on 16 vCPUs (Intel Xeon)."]}